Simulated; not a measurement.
{"formula": "K2Cd(N3)4", "space_group": "C2/m", "property": "orbital make-up of the electronic states", "method": {"name": "r²SCAN, with Löwdin's projections of the states", "program": "our DFT code", "known_error": "In our tests on 61 crystals, our DFT code and VASP agreed within 0.05 eV on a centre and 1 point on a share nine times in ten, but another choice of orbitals often changes a share by 10 to 60% of itself, and typically moves a centre by 0.1 eV, or by 0.3 for an early metal's d and 0.7 for a metal's p."}, "notes": ["Our DFT code projects the states on free atoms' orbitals, made orthogonal by Löwdin's method, and our own script averages over energy, so counts and shares are approximate.", "A shell's centre is the mean energy of the middle 80% of its filled states, over all its element's atoms, and its marks are the means around their 10% and 90% points. Its count includes its share of the bonds, so a formally empty shell has one too.", "What a shell has below the lowest energy that is counted, as in the 2s bands of N, O and F, is left out, so its count can be short.", "In our tests against measurement (in arXiv:1505.05245 and arXiv:2007.11150), r²SCAN put the d states of Zn and Cd 1.6 to 3.2 eV too high.", "Energies are from the valence-band top, and states are counted down to −12 eV, or −17 for K 3p and Cd 4d. A shell may have gaps between its marks, so its centre is a mean and needn't be a level. Weight in a distant band can pull a mark far out, and the centre too.", "The shares of the highest filled and the lowest empty state are means over any states that are degenerate with them. Those within 0.3 eV can differ, since a flatter band nearby can outweigh that state.", "The rest of the states lies in shells that aren't named, such as most elements' outer s, or in no orbital, as between the atoms. Most metals' empty p shells aren't projected on, so their neighbours' counts and shares take in part of that weight.", "The remaining notes are on the crystal's structure and ground state.", "r²SCAN makes azides too stable beside N₂. So an azide can seem stable though the real one would release energy by giving off N₂.", "The gap in r²SCAN is typically 20 to 30% too narrow, by our tests."], "values": {"filled_shells": {"K 3p": {"electrons_per_atom": 6.0, "centre_eV": -12.3, "lower_mark_eV": -12.4, "upper_mark_eV": -12.2}, "Cd 4d": {"electrons_per_atom": 10.0, "centre_eV": -7.21, "lower_mark_eV": -8.3, "upper_mark_eV": -5.5}, "N 2p": {"electrons_per_atom": 3.3, "centre_eV": -4.42, "lower_mark_eV": -7.6, "upper_mark_eV": -0.4}}, "shares_within_0.3_eV_of_the_valence_band_top_percent": {"N 2p": 97, "Cd 4d": 2, "the rest": 1}, "shares_within_0.3_eV_of_the_conduction_band_bottom_percent": {"N 2p": 61, "the rest": 39}, "shares_of_the_highest_filled_state_percent": {"N 2p": 96, "Cd 4d": 3, "the rest": 1}, "shares_of_the_lowest_empty_state_percent": {"N 2p": 63, "the rest": 37}}, "structure": {"cell": {"a": 14.357, "b": 3.804, "c": 8.775, "beta": 93.16}, "sites": [["K", "4i", 0.346, 0, 0.3263], ["Cd", "2a", 0, 0, 0], ["N", "4i", 0.0022, 0, 0.7345], ["N", "4i", 0.0676, 0, 0.3447], ["N", "4i", 0.1347, 0, 0.4255], ["N", "4i", 0.2541, 0, 0.851], ["N", "4i", 0.3256, 0, 0.9178], ["N", "4i", 0.3987, 0, 0.9894]], "relaxed_in": "r²SCAN", "starting_structure": "a calculated one from the Materials Project"}, "ground_state": {"method": "r²SCAN", "program": "our DFT code", "energy_above_hull_meV_per_atom": 208, "magnetic_order": "none"}, "notes_on_the_results": {"notes": ["The highest energy at which K 3p holds most of the states is −12.17 eV, and the next band begins 3.35 eV above that."]}, "run_times": {"this_property": ["Our DFT code, r²SCAN single point with density of states (15 atoms, 147 k-points, 1,575-point k-mesh for the density of states): 30 s on 16 vCPUs (AMD EPYC)."]}}